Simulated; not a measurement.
{"formula": "MgVGe", "space_group": "P4/nmm", "property": "optical response and colour of a metal", "method": {"name": "r²SCAN", "program": "dft", "known_error": "In our tests on 21 metals, its reflectance near 633 nm missed the measured one by 4 percentage points in the median, but by 19 to 28 in copper, TiN and AuAl₂, and in an earlier test by 38 in VN."}, "notes": ["The spectrum is that of independent particles, without local fields or spin–orbit coupling. The free electrons' damping isn't calculated, but taken as 0.1 eV. The transitions between bands are smeared by 0.1 eV, and their lifetimes, which would smooth peaks and dips, are left out.", "A reflectance is a flat surface's at normal incidence, and the colour is that of its mirror reflection in daylight. They and ε are means over polarisations. The film is free-standing and has that mean ε, and the sunlight is AM1.5G. The sphere is far smaller than the wavelength, and a value for a range is a mean over photon energy.", "These are the figures of the magnetic order that is given, and can change much with that order. The plasma energy and colour can be far off if the moments are false.", "The remaining notes are on the crystal's structure and ground state.", "r²SCAN can give a metal moments that are too large, or that the real one lacks, and can choose the wrong order."], "caution": "Some of these results are doubtful; see the notes after them.", "values": {"unscreened_plasma_energy_of_free_electrons_eV": null, "polarisation_of_plasmon_and_onset": "none, as they are those of the mean ε", "lowest_plasmon_eV": null, "interband_onset_eV": null, "reflectance_percent": {"450 nm": 46, "550 nm": 46, "633 nm": 48, "650 nm": 49}, "permittivity_at_633_nm": {"ε1": 6.6, "ε2": 19}, "interband_ε2": {"0.5 eV": 20, "0.75 eV": 26, "1 eV": 23, "1.25 eV": 23, "1.5 eV": 21, "2 eV": 18, "3 eV": 15, "5 eV": 9.2}, "colour_CIELAB": {"L*": 74, "a*": 1, "b*": 0, "C*": 1}, "sunlight_absorbed_by_an_opaque_piece_percent": 51, "daylight_through_a_10_nm_film_percent": 26, "width_of_hyperbolic_range_eV": null, "absorption_of_a_small_sphere_in_water_um2_per_um3": {"400 to 700 nm": 11, "700 to 1350 nm": 3.9}, "mean_interband_ε2_from_800_to_2500_nm": 24}, "structure": {"origin_choice": 2, "cell": {"a": 3.884, "c": 6.761}, "sites": [["Mg", "2c", 0.25, 0.25, 0.3415], ["V", "2a", 0.75, 0.25, 0], ["Ge", "2c", 0.25, 0.25, 0.7495]], "relaxed_in": "r²SCAN", "starting_structure": "a calculated one from the Alexandria database"}, "ground_state": {"method": "r²SCAN", "program": "dft", "energy_above_hull_meV_per_atom": 62, "magnetic_order": "antiferromagnetic"}, "notes_on_the_results": {"notes": ["In this method it is a semimetal, whose few free carriers depend on how the Fermi level is smeared. Their plasma energy comes out about 0.9 eV (0.8 across c and 1.1 along c), which is too rough to count as a value, and the plasmon gets none either.", "Up to 8 eV, the mean ε₂ of the transitions between bands has a local peak of 26 at 0.8 eV. It is already over 1 at 0.3 eV, the lowest energy that is looked at, so no onset is given.", "At 633 nm, by axis, ε is 4.7 + 21i across c and 10 + 14i along c. Depending on the polarisation, the reflectance runs from 42 to 54%, a contrast of 12 points.", "The absorption of a small sphere of it in water has no strong, clear peak between 0.5 and 5 eV, but rises to 56 μm² per μm³ by 5 eV. The sphere's plasmon needs ε₁ near −3.5 and a small ε₂.", "From 3.22 eV to 4.63 eV, ε₁ is negative for one polarisation and positive for another, and that is the widest of several such stretches. But to count as hyperbolic it has to be larger in size than ε₂ in both, and no such range is 0.05 eV wide. Within that stretch it comes nearest at 4.04 eV, where ε is −3.0 + 12i across c and 4.9 + 14i along c.", "The order of its spins splits polarisations that the structure makes alike, so its contrast between polarisations and any hyperbolic range may owe something to that order, and aren't given as values."]}, "run_times": {"this_property": ["r²SCAN single point with independent-particle optics (12 atoms, 480 k-points, 240-point k-mesh for the optics, 155 bands, k·p interpolation between the k-points, spin-polarised): 73 s on 16 vCPUs (AMD EPYC)."]}}